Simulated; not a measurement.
{"formula": "Ni2RhPtSi2", "space_group": "P4mm", "property": "optical response and colour of a metal", "method": {"name": "r²SCAN", "program": "dft", "known_error": "In our tests on 21 metals, its reflectance near 633 nm missed the measured one by 4 percentage points in the median, but by 19 to 28 in copper, TiN and AuAl₂, and in an earlier test by 38 in VN."}, "notes": ["The spectrum is that of independent particles, without local fields or spin–orbit coupling. The free electrons' damping isn't calculated, but taken as 0.1 eV. The transitions between bands are smeared by 0.1 eV, and their lifetimes, which would smooth peaks and dips, are left out.", "A reflectance is a flat surface's at normal incidence, and the colour is that of its mirror reflection in daylight. They and ε are means over polarisations. The film is free-standing and has that mean ε, and the sunlight is AM1.5G. The sphere is far smaller than the wavelength, and a value for a range is a mean over photon energy.", "The lowest plasmon is taken as the first energy at which ε₁ rises through zero with an ε₂ under 2, or under 5 if that zero is sharp. The strongest peak of energy loss can lie far higher. Over 8 eV ε₁ often grazes zero, so the plasmon can be many eV wide, and another zero could have counted. Its energy hasn't been tested against measurement."], "structure": {"cell": {"a": 3.499, "c": 6.042}, "sites": [["Ni", "2c", 0.5, 0, 0], ["Rh", "1a", 0, 0, 0.3617], ["Pt", "1b", 0.5, 0.5, 0.6391], ["Si", "1a", 0, 0, 0.7497], ["Si", "1b", 0.5, 0.5, 0.2473]], "relaxed_in": "r²SCAN", "starting_structure": "a calculated one from the Open Quantum Materials Database"}, "values": {"unscreened_plasma_energy_of_free_electrons_eV": 3.78, "least_unscreened_plasma_energy_over_polarisations_eV": 3.63, "polarisation_of_plasmon_and_onset": "none, as they are those of the mean ε", "lowest_plasmon_eV": 20.38, "interband_onset_eV": null, "reflectance_percent": {"450 nm": 49, "550 nm": 51, "633 nm": 51, "650 nm": 52}, "permittivity_at_633_nm": {"ε1": 6.8, "ε2": 22}, "interband_ε2": {"0.5 eV": 11, "0.75 eV": 16, "1 eV": 17, "1.25 eV": 16, "1.5 eV": 21, "2 eV": 21, "3 eV": 15, "5 eV": 10}, "colour_CIELAB": {"L*": 77, "a*": -1, "b*": 2, "C*": 2}, "sunlight_absorbed_by_an_opaque_piece_percent": 50, "daylight_through_a_10_nm_film_percent": 22, "width_of_hyperbolic_range_eV": 0.0, "absorption_of_a_small_sphere_in_water_um2_per_um3": {"400 to 700 nm": 12, "700 to 1350 nm": 4.1}, "mean_interband_ε2_from_800_to_2500_nm": 16}, "ground_state": {"method": "r²SCAN", "program": "dft", "energy_above_hull_meV_per_atom": 0, "magnetic_order": "none"}, "notes_on_the_results": {"notes": ["The free electrons' plasma energy is 3.78 eV (3.9 across c and 3.6 along c). The mean ε₁ first rises through zero at 0.68 eV, but with an ε₂ of 20 that is too damped to count as a plasmon. The lowest zero that is sharp, or has little loss, is the plasmon at 20.38 eV.", "Up to 8 eV, the mean ε₂ of the transitions between bands has a local peak of 25 at 1.7 eV. It is already over 1 at 0.3 eV, the lowest energy that is looked at, so no onset is given. A clear window, in which it stays under 1 just above the plasmon, is looked for only where the plasmon lies under 5 eV.", "At 633 nm, by axis, ε is 10 + 18i across c and −0.43 + 30i along c. Depending on the polarisation, it reflects 47% across c and 60% along c, a contrast of 13 points.", "The absorption of a small sphere of it in water has no strong, clear peak between 0.5 and 5 eV, but rises to 46 μm² per μm³ by 5 eV. The sphere's plasmon needs ε₁ near −3.5 and a small ε₂.", "From 1.95 eV to 3.11 eV, ε₁ is negative for one polarisation and positive for another, and that is the widest of several such stretches. But to count as hyperbolic it has to be larger in size than ε₂ in both, and no such range is 0.05 eV wide. Within that stretch it comes nearest at 2.64 eV, where ε is 7.2 + 19i across c and −4.4 + 14i along c."]}, "run_times": {"this_property": ["r²SCAN single point with independent-particle optics (6 atoms, 810 k-points, 45 empty bands, k·p interpolation between the k-points): 7.0 min on 4 vCPUs (AMD EPYC)."]}}